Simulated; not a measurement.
{"formula": "CaZr2TeO8", "space_group": "Cmmm", "property": "point defect", "of": {"defect": "O vacancy", "site": ["O", "4i", 0, 0.3204, 0]}, "method": {"name": "DD-RSH-CAM supercell at one k-point, with the atoms held where r²SCAN left them after a search in PBEsol, and corrected for its size", "program": "VASP 6.6.1, with our DFT code for the band gap and the permittivities, and pydefect 0.10.1 for the correction", "known_error": "Seven anion vacancies' levels were 0.2 eV from measured ones on average."}, "notes": ["VASP then ran DD-RSH-CAM on four of the defect's structures and on the perfect cell, with the atoms held. Those are the states that were stable in r²SCAN or might become so, and the hybrid hasn't tested any other charge. The valence-band top is the perfect cell's highest level, moved by r²SCAN's step from its k-point to the true top, and the gap of 5.5 eV is DD-RSH-CAM's by our DFT code. These values leave out spin–orbit coupling, which hardly changes the ground state's gap. DD-RSH-CAM's share of exact exchange falls from 100% at short range to 24% at long range, which is the inverse of the crystal's electronic permittivity, and is half way between at 0.3 Å. Where a band edge is made of d levels whose shell isn't full, DD-RSH-CAM's gap can be far too wide: by 1 to 3 eV in the monoxides from MnO to NiO (Liu et al., 2020, J. Phys.: Condens. Matter 32, 015502). In our tests it is 0.7 eV too wide in TiO₂, whose shell is empty, and in LiCoO₂, whose cobalt has no moment, it is 6.5 eV where HSE06 gives 4.2.", "The remaining notes are on the crystal's structure and ground state.", "The gap in r²SCAN is typically 20 to 30% too narrow, by our tests."], "caution": "Some of these results are doubtful; see the notes after them.", "values": {"host_band_gap_eV": 5.46, "stable_charges": [2, 0], "further_charges_may_be_stable": true, "transition_levels": [{"charges": "+2/0", "above_valence_band_eV": 4.1, "below_conduction_band_eV": 1.36}]}, "structure": {"cell": {"a": 6.759, "b": 6.889, "c": 6.605}, "sites": [["Ca", "2a", 0, 0, 0], ["Zr", "4l", 0, 0.5, 0.2442], ["Te", "2d", 0, 0, 0.5], ["O", "4i", 0, 0.3204, 0], ["O", "4j", 0, 0.285, 0.5], ["O", "8o", 0.195, 0, 0.2894]], "relaxed_in": "r²SCAN", "starting_structure": "a calculated one from the Alexandria database"}, "ground_state": {"method": "r²SCAN", "program": "our DFT code", "energy_above_hull_meV_per_atom": 63, "magnetic_order": "none"}, "notes_on_the_results": {"notes": ["Charges from +2 to 0 were calculated, in a supercell of 48 atoms whose images lie 9.5 Å apart. There, at one mean-value k-point, away from Γ, VASP relaxed eight defect structures with PBEsol, and then, with r²SCAN, the best at each charge that the defect held. A relaxation stops, often at its first step in the second functional, once it is predicted to gain under 4 meV more in the first or 8 meV in the second, and that gain is counted. One that runs out of steps may have up to 50 meV left. The size correction (after Kumagai and Oba) uses a static permittivity of 15.9 to 19.2 by axis. Of three sites it is on the one that is lowest at a charge of +2, by 0.29 and 0.86 eV in PBEsol. Its other charges were started only there, and on another site its levels may differ.", "As the Fermi level rises through the gap, the defect's charge goes from +2 to 0. (+2/0) lies 4.10 eV above the valence-band top and 1.36 eV below the conduction-band bottom. It takes more than one electron at once (negative U), and there the charge +1 lies 0.39 eV higher. No negative state was found to be stable in the gap.", "Counting from the valence-band top, the study from r²SCAN's energies, in HSE06's gap of 3.9 eV, has (+2/+1) at 2.85 eV; (+1/0) unsettled at 3.14 eV. That puts (+2/+1) 1.09 eV below HSE06's conduction-band bottom. That study's energy at a charge of +1 isn't plain r²SCAN's, whose self-interaction tends to spread a carrier. The trapped electron's energy is taken from its orbital, as calculated in the same structure without that carrier. Not all of that study's levels are settled.", "At a charge of +2, its 2 nearest Zr (at first 2.03 Å away) move about 0.35 Å outwards, its nearest Ca (at first 2.21 Å away) moves about 0.15 Å outwards, and its nearest O (at first 2.48 Å away) moves about 0.55 Å inwards. At a charge of 0, its 2 nearest Zr (at first 2.03 Å away) move about 0.35 Å outwards, its nearest Ca (at first 2.21 Å away) moves about 0.15 Å outwards, and its nearest O (at first 2.48 Å away) moves about 0.55 Å inwards.", "At a charge of 0, DD-RSH-CAM leaves a force of 0.9 eV/Å, net of any in the perfect cell, on an atom, so that state might gain up to some tenths of an eV by relaxing. With self-interaction taken out, the study in r²SCAN traps an electron 1.09 eV from the conduction-band bottom, at a charge of +1. Methods can differ by half an eV or more on such a carrier, even on one structure.", "No run was made at a negative charge, since the search stops where PBEsol shows no level of the defect's own for more electrons, so such a state isn't ruled out."]}, "run_times": {"this_property": ["Our DFT code, r²SCAN DFPT permittivity and Born charges with their ground state (12 atoms, 72 k-points, further k-points of its own for the field's response): 7 s on 16 vCPUs (AMD EPYC).", "Our DFT code, RPA@r²SCAN dielectric matrix at one q-point with its ground state (12 atoms, 4 k-points, 642 empty bands, 150 eV screening cutoff): 7 s on 16 vCPUs (AMD EPYC).", "Our DFT code, DD-RSH-CAM single point (12 atoms, 64 k-points): 58 s on 16 vCPUs (Intel Xeon).", "Our DFT code, r²SCAN single point (12 atoms, 72 k-points): 8 s on 4 vCPUs (Intel Xeon).", "Our DFT code, HSE06 single point (12 atoms, 64 k-points): 36 s on 16 vCPUs (Intel Xeon).", "Our DFT code, r²SCAN single point with band energies (12 atoms, 108 k-points, bands at 4 k-points): 10 s on 4 vCPUs (Intel Xeon).", "Our DFT code, r²SCAN DFPT Γ-point phonons, permittivity and Born charges with their ground state (12 atoms, 72 k-points, further k-points of its own for the field's response): 27 s on 16 vCPUs (AMD EPYC).", "pydefect, finite-size charge corrections, 14 runs: 2 to 3 s each on 4 vCPUs (AMD EPYC), summing to 30 s.", "Its runs, timed or not, include those on the perfect crystal, and the semilocal search for the defect's structures."]}}